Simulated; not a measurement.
{"formula": "KScP2Se7", "space_group": "C2", "property": "spin–orbit splittings at the band edges", "method": {"name": "r²SCAN with spin–orbit coupling", "program": "dft", "known_error": "In our tests on 11 semiconductors with no atom heavier than tellurium, r²SCAN's split-off energies were typically 5% under the measured ones (in Carrier and Wei, arXiv:cond-mat/0403409), while its gaps are usually too narrow, and its spin splittings have had only one test against measurement (Sakano et al., arXiv:1205.3005)."}, "notes": ["The bands, and so the gap, were made self-consistent with spin–orbit coupling, with no atom moved.", "Coordinates of k are in the reciprocal axes of the conventional cell.", "The remaining notes are on the crystal's structure and ground state.", "The gap in r²SCAN+rVV10 is typically 20 to 30% too narrow, by our tests."], "caution": "The crystal's structure or ground state is in some doubt; see the notes after the results.", "values": {"r²SCAN_gap_without_the_coupling_eV": 1.68, "r²SCAN_gap_with_the_coupling_eV": 1.65, "valence_top_at": "near k = (0.04, 0.04, −0.04)", "conduction_bottom_at": "near k = (0.08, 0, −0.21)", "valence_spin_splitting_meV": 9, "valence_spin_splitting_coefficient_α_eV_Å": 0.34, "conduction_spin_splitting_meV": 23}, "structure": {"cell": {"a": 9.15, "b": 10.312, "c": 6.767, "beta": 100.84}, "sites": [["K", "2a", 0, 0, 0], ["Sc", "2b", 0, 0.5335, 0.5], ["P", "4c", 0.2027, 0.8848, 0.5871], ["Se", "2b", 0, 1.0207, 0.5], ["Se", "4c", 0.1483, 0.7166, 0.7555], ["Se", "4c", 0.1545, 0.5134, 0.2041], ["Se", "4c", 0.1997, 0.3532, 0.6785]], "relaxed_in": "r²SCAN+rVV10", "starting_structure": "a guess, made by putting other elements into another crystal's structure, and relaxing or resizing it with learned potentials"}, "ground_state": {"method": "r²SCAN+rVV10", "program": "dft", "energy_above_hull_meV_per_atom": 0, "magnetic_order": "none"}, "notes_on_the_results": {"notes": ["Without the coupling, neither edge is a threefold level that lies clear of the other bands, so no split-off energy is given.", "Spins at the valence edge: the band's two branches lie 9.1 meV apart. The edge lies 0.051 Å⁻¹ from Γ, where time reversal makes them meet, and 2.7 meV higher than the band there. Near Γ they part by 2αk, with a linear coefficient α of 0.34 eV Å along [3 0 2], 0.08 roughly along [1 0 −3], and next to nothing at right angles to both. The edge's offset is partly in a direction with less splitting, and parts the levels only as 0.015 Å⁻¹ would at the largest α. The spins keep mostly to one axis, along [1 0 −3]. Their component along it makes up 94% of their squared length, with each direction of k weighted by its splitting squared. Rashba's pattern makes up 71% of the spins' squared length, with the same weights.", "Spins at the conduction edge: the band's two branches lie 23 meV apart. The edge lies 0.195 Å⁻¹ from Γ, where time reversal makes them meet, and 20 meV lower than the band there. Near Γ they part by 2αk, with α of 0.31 eV Å along [2 0 1], 0.08 roughly along [0 0 1], and next to nothing at right angles to both. But the edge lies in a direction in which they part far less, so it has been moved by something else, and no linear coefficient describes it.", "The remaining notes are on the crystal's structure and ground state.", "The crystal's relaxation moved far from the starting structure."]}, "run_times": {"this_property": ["r²SCAN single point, 2 runs (11 atoms): 12 s (36 k-points) and 30 s (128 k-points) on 4 vCPUs (Intel Xeon).", "r²SCAN single point with band energies (11 atoms, 36 k-points, bands at 86 k-points): 23 s on 16 vCPUs (Intel Xeon).", "r²SCAN single point with band energies, 2 runs (11 atoms, 36 k-points): 16 s (bands at 6 k-points) and 19 s (bands at 10 k-points) on 4 vCPUs (Intel Xeon).", "r²SCAN+SOC single point with band energies (11 atoms, 36 k-points, with a search for the band edges over many further k-points): 65 s on 16 vCPUs (Intel Xeon).", "Together these used 29 vCPU-minutes."]}}